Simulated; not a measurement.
{"film": "Mo5Si3", "face": "Mo₅Si₃(110)", "precursor": "Mo((CH3)3CN)2(N(CH3)2)2", "co_reactants": ["SiH4", "H2"], "about": "A calculated cycle of thermal atomic layer deposition (ALD), in growth on one face of the film itself, so it says nothing of nucleation on another material. Its values are calculated, and use a measurement only where they say so. The precursor and the process may never have been tried, and volatility wasn't calculated. * marks an adsorbed species, (g) a gas and (s) a solid. Formulas show which atoms are joined, and no multiple bonds.", "caveat": "In rev-vdW-DF2's tests of this slab with Cl, CO and an adatom, a finer k-mesh than the energies' moved an energy of adsorption by up to 0.01 eV (0.7%), a wider cell (where the site was the same) by 0.010 eV (0.5%), and more held layers by 0.11 eV (5.8%), where the percentages are of those energies' mean size.", "series": ["Thermal ALD on Mo₅Si₃(110) with SiH4 and then H2, in which the metal's precursor changes", "Thermal ALD on Mo₅Si₃(110) from Mo((CH3)3CN)2(N(CH3)2)2, in which the co-reactant changes", "Thermal ALD from Mo((CH3)3CN)2(N(CH3)2)2 and SiH4 and then H2, in which the film or its face changes"], "conditions": "Mo((CH3)3CN)2(N(CH3)2)2 at 10 Pa for 2 s, then SiH4 at 100 Pa for 10 s, then H2 at 100 Pa for 10 s, each followed by 5 s in vacuum.", "method": {"slab": "The slab was cut from the crystal at rev-vdW-DF2's lattice (a = 9.661, c = 4.905 Å), and is 6.8 Å thick, with its lowest 39% of atoms held and Si outermost. In rev-vdW-DF2 it had the lowest surface energy of 18 endings of 3 low-index faces that aren't polar, each in its smallest cell, at chemical potentials midway between those of the film's equilibria with its two neighbouring solids.", "dft": "Plane-wave PAW DFT in our DFT code. Each adsorbed fragment and each step was calculated alone on a slab about 11 to 14 Å wide. Learned potentials proposed poses and paths, and rev-vdW-DF2 gave the structures and the adsorbates' harmonic vibrations. r²SCAN+rVV10, optB88-vdW and RPBE are single points on those. optB88-vdW is close kin to rev-vdW-DF2, so their agreement shows little. RPBE has no dispersion, and can leave a molecule unbound on those structures, which acts as a false barrier to its landing, so its kinetics means little for bulky precursors.", "network": "The steps were listed by rule: the loss of each ligand, the scissions of small fragments, chosen transfers of H and of ligands, and the ways to volatile products. A step outside that list may be faster. A metal complex or silane that any of our cycles doses is taken only in the pose in which it lands, even where a step makes it on the face. Some have a form that is lower by 0.2 to about 2 eV, so such a step can be far too slow. A larger ligand breaks down only by the one or two routes that a rough search with the learned potential PET-MAD found easiest, and takes H in one order. That choice matters: for one Ru precursor, adding other cycles' carbon fragments cut the growth 7 to 600 times, and the precursor's own deposition thousands of times.", "rates": "Harmonic transition-state theory, on the adsorbates' own modes less a saddle's lowest, with those under 50 cm⁻¹ raised to that, and ideal gases with their full entropy. There's no tunnelling, and equivalent paths count once. Diffusion and a molecule's landing in its adsorbed state are assumed to have no barrier. An atom joins or leaves a solid, with no barrier, as a bare adatom. On a flat face a lone one usually lies well above the solid, so the last ligand may leave more easily at a real step or island. A metal atom can also do so with one of the face's O, as at a kink, and in a further run with one halogen. Either can give etching, which may or may not be real. Where DFT's layers of a compound film's own elements, or of Al or Zn, gather into islands, atoms also pass straight between those and the solids, which can speed etching as well as growth, though a step's values are a lone adatom's. Other atoms first have to leave theirs.", "simulation": "Our own mean-field rate equations, with 15 sites a nm² and nothing fitted to measurements, ran from the clean face for up to 100 cycles. Residues can go on building up for thousands, so even a growth that isn't marked as still changing may later fall, or stop. By-products never return, one with a metal, Si or B but no C or H leaves no faster than its vapour pressure in that functional allows (where it isn't also a reactant, and the calculated solids and 100 Pa of O2 can make it up; RPBE's is often many powers of ten above the others', and can give false etching), and the face keeps its structure. In a cycle, residues stay on top and block the face, and a solid that their chemical potentials favour is only noted. The precursor was also run by itself, on the steps that all its cycles on this face share, and once more with its metal's carbides, nitrides, oxides and phosphides free to grow and one atomic layer of the film within reach. Any carbon of its own can also become graphite, with no barrier, in a third such run, and in no other. In those three its own O, and its N except on a nitride, are crowded as its other fragments are. No other solid has a surface of its own, so the model can miss the growth of an oxide that ends a real window. The cycles ended sooner only where they repeated exactly, or were very slow to integrate. Any others are marked as still changing if their deposit varied by over 5% plus 0.005 atoms a nm² in the last 30, unless they swing. A swing's mean can depend on the time steps. The metal and each calculated compound of the film's two elements can grow, with no barrier to nucleation or to mixing, though a bare metal atom reaches a compound only through its pure solid, and one atomic layer of the earlier film can react in each cycle, or in the whole of a reactant's run by itself. Many windows rest on that depth. Si or B that nothing takes up stays adsorbed, so its dose limits itself by assumption. Bare foreign adatoms that are under 1e-20 a site name no solid, unless the face also holds islands of them, or bare carbon chains.", "crowding": "A fragment's binding weakens as in DFT's layers of it, or of one with the same two or more atoms other than H, and steeply beyond the densest, which a small cell can make too sharp for a large ligand. Any other, and NH3, is raised by the layer's spreading pressure times its van der Waals footprint, and if it's volatile by at most its binding. Any attraction in DFT's layers is left out, unless single atoms gather into islands. A gas with a calculated vapour pressure counts as volatile above 1e-4 Pa, a sharp switch that can itself start or stop the growth. Only this cycle's own layers lend their curves, so another cycle on this face may crowd the same fragment differently. A molecule that may lie on top of the layer takes almost no room, so one that evaporates slowly can pile up past a layer. A metal complex's saddle is raised as its reactants are, and any other by the mean of its two sides. There are no hydrogen bonds between unlike species, so NH3 and H2O are hindered too much. In 5678 of our rev-vdW-DF2 calculations of a fragment or a saddle in a layer of another, made after this rule was chosen, the mean rise was 0.52 eV, and 0.80 eV by this rule, whose mean error was 0.50 eV (77% of the rises' mean size). 40% of those layers were of O, CO, Cl or F, and 75% on pure metals. A full layer can jam, since a step's products need their whole size in it, which can give a false lack of growth. Growth can be very sensitive to those sizes: making one residue 7% smaller cut one cycle's a hundredfold, and giving fragments that differ only in H their own sizes, in place of one, moved some onsets by over 200 K, in several functionals alike. The model also assumes that H crowds only H, that bare metal atoms crowd only each other, that a co-reactant's own O, N, halogen, Si, B, Al or Zn species crowd only each other (but for O beside a halide or oxide precursor), and that all the rest crowd each other. In DFT's layers those groups do crowd each other. The assumption stands in for a real layer's defects and for reactions on top of it, so the groups' amounts can add up to more than a real face holds. One further run has a single group. Where a layer was calculated in two cells, and its lone fragment binds more strongly in the wider one than in the narrower, that gain is left out, as is any smaller repulsion."}, "checks_against_measurements": ["This model missed our pass mark against published processes (70% of each outcome right, and temperatures within 50 K, better than guessing their median and 75% in order). So did an earlier version, whose cases guided its changes. It ran at its own doses, on flat faces, and is fitted to no case, but wasn't built blind to any. Growth counted, self-limited or not, at any temperature that the paper tried, unless one foreign solid stayed favoured. The figures are rev-vdW-DF2's. Its new cases are too few for a pass. Of 6 processes that grew the metal, it grew it in 3, but all of those are just old cases with one more dose. In 6 that grew an oxide or a nitride, it grew no metal, but nothing else either. For 7 precursors, its temperatures of decomposition were a mean 219 K from the published ones (42% of the absolute temperature; +162 K with its sign), or 120 K (23%; +40 K) if their carbon can become graphite, against 85 K for guessing their median. Many of the published ones are only upper bounds, and one is disputed. On the old cases, which are no test of the changes, it grew the metal in 19 of the 24 that did (RPBE in 4, and rev-vdW-DF2 in 2 if every adsorbate crowds every other), and wrongly in 3 of the 11 that didn't. It was off by 78 K (16%; +58 K) in 18 lowest reported temperatures of growth, against 47 K for guessing, and by 267 K (50%; +255 K) in 8 of decomposition, or 126 K (24%; +37 K) with graphite, against 86 K. Temperatures outside 50 to 650 °C count as those ends, and without graphite 9 of the 15 precursors didn't decompose below 650 °C. Most of the processes that grew the metal burn the ligands of Ru, Rh or Ir, and none confirms the model's growth from a chloride, or of a silicide or an aluminide.", "The model also missed our pass mark on published processes for Co, Cu, Ni, Pt, W and four nitrides, with no silicide or aluminide among them. They were listed beforehand, but the model was then changed after runs on closely related cycles, and a few weren't calculated. In rev-vdW-DF2 it grew the metal in 13 of 15 that did (7 if every adsorbate crowds every other, and 4 in RPBE), though two of those were only a Cu precursor's own decomposition. The count stayed at 13 until more of nitrogen's steps were added, which made it 14, but that came after these results had been seen, so the gain is no test. It grew the metal in just 2 of 12 more that had been set aside as poorer tests. It grew a conducting nitride in 2 of 10 that did, and only from 450 °C. Of 28 that gave an oxide, another nitride or nothing, it wrongly grew the conductor in 11 (4 with that crowding), and nothing in 14. With O₂ or O₃ as the only co-reactant, all 12 processes of Co, Cu, Ni and W really gave oxides, but it gave the metal in 7. It was off by a mean 122 K (23% of the absolute temperature; +89 K with its sign) in 11 lowest reported temperatures of growth, most of all on the nitrides, against 79 K for guessing their median. In 11 temperatures of decomposition, many only bounds and none on Cu or Ni, it was off by 264 K (51%; +264 K), or 135 K (26%; +84 K) with graphite, against 66 K. Those figures count as 650 °C the 2 that didn't grow below that, and the 7 that didn't decompose (1 with graphite).", "Against the tabulated enthalpies of 26 whole reactions of 12 precursors (halides, carbonyls and RuO₄), for each molecule of precursor, the mean absolute error was 1.57 eV (47% of the mean size) in rev-vdW-DF2, 1.59 (47%) in r²SCAN+rVV10, 1.94 (57%) in optB88-vdW and 1.76 (52%) in RPBE. Every one was too far uphill in every method, so the methods' spread doesn't show this error. VASP repeated three of them in all but RPBE, and was a further 0.05 to 0.36 eV uphill (2% to 13% of the error). In rev-vdW-DF2, 93 differences between them of over 0.3 eV (5.1 on average) were 15% off, and 95% had the right sign. So rev-vdW-DF2 missed our pass mark (0.5 eV and 15%). For 3 that burn two precursors' ligands, the mean absolute error was 5.53 eV (8.9% of the mean size) in rev-vdW-DF2, 4.46 (7.1%) in r²SCAN+rVV10, 5.67 (9.1%) in optB88-vdW and 4.88 (7.8%) in RPBE. So rev-vdW-DF2 missed our pass mark (the same).", "Against 15 barriers of small molecules on Ru, Rh, Ir and NiAl, derived from measurements (three are those of functionals that match molecular beams, one of them RPBE), the mean absolute error was 0.41 eV (46% of the mean size) in rev-vdW-DF2, 0.50 (55%) in r²SCAN+rVV10, 0.35 (39%) in optB88-vdW and 0.16 (18%) in RPBE. On average rev-vdW-DF2 put the 7 from the gas 0.56 eV (77%) too low, the 5 splittings on the surface 0.29 eV (31%) too low and the 3 recombinations 0.28 eV (22%) too high. In rev-vdW-DF2, 29 differences between them of over 0.2 eV (0.87 on average) were 58% off, and 86% had the right sign. So rev-vdW-DF2 missed our pass mark (0.2 eV and 25%, with differences under 50% off and 85% right in sign). RPBE met it. Trends between faces are barely tested. No measured case had a halogen, a precursor or a large ligand, or was on Mo or a silicide.", "Against 9 binding energies of H, O and small molecules on Ru, Rh and Ir, derived from measurements, the mean absolute error was 0.33 eV (29% of the mean size) in rev-vdW-DF2, 0.49 (43%) in r²SCAN+rVV10, 0.33 (29%) in optB88-vdW and 0.29 (25%) in RPBE. In rev-vdW-DF2, all of them were too strong. RPBE's error is mostly that of NH₃ and two alkanes, which it binds too weakly or not at all. In rev-vdW-DF2, 7 differences between them of over 0.2 eV (0.61 on average) were 25% off, and 100% had the right sign. So rev-vdW-DF2 missed our pass mark (0.2 eV and 25%, with differences under 50% off and 85% right in sign). Trends between faces are barely tested. No measured case had a halogen, a precursor or a large ligand, or was on Mo or a compound."], "this_network": {"fragments": 82, "steps": {"with a saddle": 114, "with no saddle on their lowest proposed path": 5, "with an estimated top": 3}, "layers": 17}, "how_steps_are_given": "Each functional's list is the reaction energy and the barrier (electronic, in eV), and log10 of the rate constant per second at 200, 300 and 400 °C. All are for the bare face, and count from reactants that lie apart, so crowding changes them. A rate is the constant times each reactant's coverage, and a landing's is for one site at its dose's pressure. The bonds and the prefactor are rev-vdW-DF2's, and the prefactor goes with the electronic barrier at 300 °C. The lists of fastest steps rank only scissions, chosen transfers and desorption, and not additions or most other reverse steps, which may be faster.", "cycle": {"simulation": "rev-vdW-DF2's at 450 °C", "outcome": "self-limited growth, off the film's composition, with solid Si3N4 favoured", "its last cycle's balance for each Mo atom, to two figures, without traces but with side reactions, which an endless supply of gas can make huge": "Mo((CH3)3CN)2(N(CH3)2)2(g) + 2 SiH4(g) → MoSi2(s) + 2 CH3C(CH2)CH3(g) + 1.5 CH3NCH2(g) + HCN(g) + 6.7 H2(g) + 0.73 N2(g)", "route": "One closed route along that cycle's net flows, for one unit of MoSi2. Others run beside it, so its net reaction needn't be the balance. On balance this route takes up no H2.", "net": {"reaction": "Mo((CH3)3CN)2(N(CH3)2)2(g) + 2 SiH4(g) → MoSi2(s) + 2 CH3C(CH2)CH3(g) + 2 CH3NCH2(g) + 6 H2(g) + N2(g)", "electronic energy, and free energy at 200, 300 and 400 °C with each gas at 1 bar, in eV": {"rev-vdW-DF2": [2.15, -3.83, -4.9, -5.98], "r²SCAN+rVV10": [2.53, -3.46, -4.52, -5.6], "optB88-vdW": [2.68, -3.31, -4.37, -5.45], "RPBE": [1.22, -4.77, -5.84, -6.92]}, "agreement": "The functionals agree on the sign at 300 °C, where they differ by up to 1.47 eV, or 30% of its mean size.", "by_other_methods": {"about": "Enthalpy at 298 K, partly from measurement. The gases and the solid's free atoms are in each method, in Gaussians, with rev-vdW-DF2's vibrations. The atoms condense by their elements' measured enthalpies of sublimation (CRC Handbook, 2000), and a compound forms from its elements in rev-vdW-DF2. It has no spin–orbit coupling, whose lowering of a heavy atom would put deposition further downhill. No rate or simulation uses it. Against the tabulated enthalpies of 12 reductions of gaseous halides and oxides by H₂, the mean absolute error was 0.46 eV (20% of the mean size) in ωB97M-V, 0.55 (23%) in ωB97M(2) and 0.35 (15%) in CCSD(T). So ωB97M-V missed our pass mark (0.5 eV and 15%). On the 26 reactions by which the slabs' methods were checked, the mean absolute error was 0.72 eV (21% of the mean size) in ωB97M-V, 0.85 (25%) in ωB97M(2) and 0.32 (9.4%) in CCSD(T). On the 3 that burn ligands, the mean absolute error was 1.68 eV (2.7% of the mean size) in ωB97M-V, 1.68 (2.7%) in ωB97M(2) and 0.32 (2.1%) in CCSD(T) (on the 1 that gave a value). No scored case had Rh or Ir.", "enthalpy_at_25_°C_eV": {"ωB97M-V": -0.05, "ωB97M(2)": 0.81}}}, "doses": [{"dose": "Mo((CH3)3CN)2(N(CH3)2)2", "sum": "Mo((CH3)3CN)2(N(CH3)2)2(g) + 2 Si* → MoSi2(s) + 2 CH3C(CH2)CH3(g) + 2 CH3NCH2(g) + 2 H2(g) + 2 N*", "steps": [{"step": "Mo((CH3)3CN)2(N(CH3)2)2(g) → Mo((CH3)3CN)2(N(CH3)2)2*", "rev-vdW-DF2": [-2.28, 0.0, 3.7, 3.6, 3.6], "r²SCAN+rVV10": [-2.6, 0.0, 3.7, 3.6, 3.6], "optB88-vdW": [-2.44, 0.0, 3.7, 3.6, 3.6], "RPBE": [0.24, 0.24, -9.9, -9.1, -8.6]}, {"step": "Mo((CH3)3CN)2(N(CH3)2)2* → Mo((CH3)3CN)2(N(CH3)2)* + N(CH3)2*", "note": "Its lowest proposed path had no saddle. Any further barrier is the height of a pose on that path over the lowest one.", "rev-vdW-DF2": [-1.38, 8.2, 8.9, 9.3], "r²SCAN+rVV10": [-1.34, 0.37, 8.4, 9.0, 9.4], "optB88-vdW": [-1.28, 0.41, 7.9, 8.6, 9.1], "RPBE": [-0.44, 0.77, 4.0, 5.4, 6.4], "log10_prefactor": 12.2}, {"step": "Mo((CH3)3CN)2(N(CH3)2)* → Mo((CH3)3CN)(N(CH3)2)* + (CH3)3CN*", "rev-vdW-DF2": [-1.6, 0.16, 11.6, 11.9, 12.0], "r²SCAN+rVV10": [-1.74, 0.05, 12.7, 12.7, 12.8], "optB88-vdW": [-1.46, 0.18, 11.4, 11.7, 11.9], "RPBE": [-0.98, 0.36, 9.4, 10.1, 10.5], "bonds_at_the_saddle": "Mo–N 2.74 Å", "log10_prefactor": 13.2}, {"step": "Mo((CH3)3CN)(N(CH3)2)* → Mo(N(CH3)2)* + (CH3)3CN*", "note": "Its lowest proposed path had no saddle. Any further barrier is the height of a pose on that path over the lowest one.", "rev-vdW-DF2": [-0.04, 0.42, 10.4, 11.4, 12.0], "r²SCAN+rVV10": [-0.02, 0.48, 9.7, 10.8, 11.5], "optB88-vdW": [-0.06, 0.33, 11.3, 12.1, 12.7], "RPBE": [-0.7, 0.0, 13.0, 13.1, 13.1], "log10_prefactor": 15.0}, {"step": "(CH3)3CN* → CH3C(CH2)(CH3)N* + H*", "times": "2", "rev-vdW-DF2": [0.05, 1.62, -3.8, -1.0, 0.9], "r²SCAN+rVV10": [0.02, 1.71, -4.8, -1.9, 0.2], "optB88-vdW": [0.08, 1.66, -4.3, -1.4, 0.6], "RPBE": [0.12, 1.77, -5.5, -2.4, -0.2], "bonds_at_the_saddle": "C–H 2.17 Å", "log10_prefactor": 13.2}, {"step": "CH3C(CH2)(CH3)N* → CH3C(CH2)CH3* + N*", "times": "2", "rev-vdW-DF2": [-0.22, 1.01, 3.7, 5.5, 6.8], "r²SCAN+rVV10": [-0.3, 1.05, 3.2, 5.1, 6.5], "optB88-vdW": [-0.25, 0.96, 4.3, 6.0, 7.2], "RPBE": [-0.5, 0.77, 6.2, 7.6, 8.6], "bonds_at_the_saddle": "C–N 2.49 Å", "log10_prefactor": 14.4}, {"step": "CH3C(CH2)CH3* → CH3C(CH2)CH3(g)", "times": "2", "rev-vdW-DF2": [1.36, 1.36, 4.0, 6.3, 8.0], "r²SCAN+rVV10": [1.5, 1.5, 2.5, 5.1, 7.0], "optB88-vdW": [1.37, 1.37, 3.9, 6.3, 7.9], "RPBE": [0.46, 0.46, 13.0, 13.1, 13.1], "log10_prefactor": 18.3}, {"step": "Mo(N(CH3)2)* → Mo(CH3NCH2)* + H*", "rev-vdW-DF2": [0.07, 0.8, 5.8, 7.0, 7.9], "r²SCAN+rVV10": [0.11, 0.89, 4.8, 6.2, 7.2], "optB88-vdW": [0.14, 0.87, 5.0, 6.4, 7.3], "RPBE": [0.66, 0.92, 4.5, 5.9, 7.0], "bonds_at_the_saddle": "C–H 1.66 Å", "log10_prefactor": 14.0}, {"step": "Mo(CH3NCH2)* → Mo* + CH3NCH2*", "rev-vdW-DF2": [0.02, 1.53, -2.9, -0.1, 1.8], "r²SCAN+rVV10": [-0.03, 1.6, -3.7, -0.8, 1.3], "optB88-vdW": [0.01, 1.54, -3.0, -0.2, 1.8], "RPBE": [0.03, 1.52, -2.9, -0.1, 1.9], "bonds_at_the_saddle": "Mo–N 3.74 Å", "log10_prefactor": 13.3}, {"step": "N(CH3)2* → CH3NCH2* + H*", "rev-vdW-DF2": [-0.28, 1.46, -1.0, 1.5, 3.2], "r²SCAN+rVV10": [-0.34, 1.46, -1.1, 1.4, 3.2], "optB88-vdW": [-0.23, 1.58, -2.3, 0.4, 2.3], "RPBE": [-0.11, 1.4, -0.4, 2.0, 3.7], "bonds_at_the_saddle": "C–H 1.42 Å", "log10_prefactor": 14.3}, {"step": "CH3NCH2* → CH3NCH2(g)", "times": "2", "rev-vdW-DF2": [2.3, 2.3, -5.1, -1.0, 1.9], "r²SCAN+rVV10": [2.45, 2.45, -6.7, -2.4, 0.7], "optB88-vdW": [2.28, 2.28, -4.9, -0.9, 2.0], "RPBE": [1.19, 1.19, 6.8, 8.8, 10.2], "log10_prefactor": 19.2}, {"step": "2 H* → H2*", "times": "2", "note": "Its top is the highest of several saddles.", "rev-vdW-DF2": [1.01, 1.18, 2.1, 4.3, 6.0], "r²SCAN+rVV10": [1.17, 1.29, 0.9, 3.4, 5.2], "optB88-vdW": [0.96, 1.14, 2.5, 4.7, 6.3], "RPBE": [0.86, 1.11, 2.8, 5.0, 6.5], "bonds_at_the_saddle": "H–H 0.76 Å", "log10_prefactor": 14.8}, {"step": "H2* → H2(g)", "times": "2", "rev-vdW-DF2": [0.06, 0.06, 11.4, 11.4, 11.3], "r²SCAN+rVV10": [0.05, 0.05, 11.5, 11.4, 11.4], "optB88-vdW": [0.07, 0.07, 11.3, 11.2, 11.2], "RPBE": [-0.01, 0.0, 12.2, 12.0, 11.8], "log10_prefactor": 11.9}, {"step": "Mo* → Mo(s)", "reaction_energy_eV": {"rev-vdW-DF2": -1.62, "r²SCAN+rVV10": -1.6, "optB88-vdW": -1.6, "RPBE": -1.41}}, {"step": "1/2 Mo(s) + Si* → 1/2 MoSi2(s)", "times": "2", "reaction_energy_eV": {"rev-vdW-DF2": -0.9, "r²SCAN+rVV10": -0.98, "optB88-vdW": -0.83, "RPBE": -0.88}}]}, {"dose": "SiH4", "sum": "2 SiH4(g) + 2 N* → 4 H2(g) + N2(g) + 2 Si*", "steps": [{"step": "SiH4(g) → SiH4*", "times": "2", "rev-vdW-DF2": [-1.12, 0.0, 5.2, 5.1, 5.1], "r²SCAN+rVV10": [-1.26, 0.0, 5.2, 5.1, 5.1], "optB88-vdW": [-1.0, 0.0, 5.2, 5.1, 5.1], "RPBE": [-0.52, 0.0, 5.2, 5.1, 5.1]}, {"step": "SiH4* → SiH3* + H*, with no saddle by assumption", "times": "2", "note": "Many starts of SiH4* fell apart as they relaxed on the learned potential PET-MAD, so the simulation lets it split and rejoin with no saddle, beside any path that has one. DFT didn't test that.", "reaction_energy_eV": {"rev-vdW-DF2": -0.72, "r²SCAN+rVV10": -0.73, "optB88-vdW": -0.76, "RPBE": -0.71}}, {"step": "SiH3* → SiH2* + H*", "times": "2", "rev-vdW-DF2": [0.0, 0.61, 6.9, 7.9, 8.7], "r²SCAN+rVV10": [0.0, 0.59, 7.1, 8.1, 8.8], "optB88-vdW": [0.0, 0.64, 6.5, 7.6, 8.4], "RPBE": [0.01, 0.56, 7.4, 8.3, 9.0], "bonds_at_the_saddle": "Si–H 1.83 Å", "log10_prefactor": 13.3}, {"step": "SiH2* → SiH* + H*", "times": "2", "rev-vdW-DF2": [-0.3, 0.32, 9.5, 10.0, 10.4], "r²SCAN+rVV10": [0.19, 10.9, 11.2, 11.4], "optB88-vdW": [-0.24, 0.39, 8.8, 9.4, 9.9], "RPBE": [-0.25, 0.24, 10.3, 10.7, 10.9], "bonds_at_the_saddle": "Si–H 1.88 Å", "log10_prefactor": 12.8}, {"step": "SiH* → Si* + H*", "times": "2", "rev-vdW-DF2": [0.0, 0.35, 9.8, 10.4, 10.8], "r²SCAN+rVV10": [0.0, 0.4, 9.2, 9.9, 10.4], "optB88-vdW": [0.08, 0.36, 9.7, 10.3, 10.7], "RPBE": [-0.04, 0.26, 10.7, 11.2, 11.5], "bonds_at_the_saddle": "Si–H 2.01 Å", "log10_prefactor": 13.5}, {"step": "2 H* → H2*", "times": "4", "values": "as above"}, {"step": "H2* → H2(g)", "times": "4", "values": "as above"}, {"step": "2 N* → N2*", "rev-vdW-DF2": [1.48, 2.74, -15.2, -10.2, -6.6], "r²SCAN+rVV10": [1.63, 2.97, -17.7, -12.2, -8.3], "optB88-vdW": [1.47, 2.83, -16.1, -10.9, -7.3], "RPBE": [1.05, 2.72, -14.9, -9.9, -6.4], "bonds_at_the_saddle": "N–N 1.69 Å", "log10_prefactor": 13.9}, {"step": "N2* → N2(g)", "rev-vdW-DF2": [0.49, 0.49, 10.9, 11.6, 12.2], "r²SCAN+rVV10": [0.5, 0.5, 10.7, 11.5, 12.0], "optB88-vdW": [0.5, 0.5, 10.8, 11.6, 12.1], "RPBE": [0.05, 0.05, 13.0, 13.1, 13.1], "log10_prefactor": 15.9}]}]}, "competing_reactions": {"fastest_steps_of_each_reactant_and_ligand": {"Mo((CH3)3CN)2(N(CH3)2)2*": [{"step": "Mo((CH3)3CN)2(N(CH3)2)2* → Mo((CH3)3CN)2(N(CH3)2)* + N(CH3)2*", "values": "as above"}, {"step": "Mo((CH3)3CN)2(N(CH3)2)2* → Mo(CH3C(CH2)(CH3)N)((CH3)3CN)(N(CH3)2)2* + H*", "rev-vdW-DF2": [-0.4, 1.08, 2.3, 4.1, 5.3], "r²SCAN+rVV10": [-0.46, 1.14, 1.6, 3.5, 4.8], "optB88-vdW": [-0.18, 1.17, 1.3, 3.2, 4.6], "RPBE": [1.19, 1.46, -1.7, 0.7, 2.4], "bonds_at_the_saddle": "C–H 1.58 Å", "log10_prefactor": 13.5}, {"step": "Mo((CH3)3CN)2(N(CH3)2)2* → Mo((CH3)3CN)2(N(CH3)2)2(g)", "rev-vdW-DF2": [2.28, 2.28, -0.3, 3.7, 6.4], "r²SCAN+rVV10": [2.6, 2.6, -3.8, 0.8, 4.0], "optB88-vdW": [2.44, 2.44, -2.0, 2.3, 5.3], "RPBE": [-0.24, 0.0, 13.0, 13.1, 13.1], "log10_prefactor": 23.7}], "SiH4*": [{"step": "SiH4* → SiH3* + H*, with no saddle by assumption", "values": "as above"}, {"step": "SiH4* → SiH3* + H*", "note": "Its top isn't a converged saddle, but is held where a learned potential's was.", "rev-vdW-DF2": [-0.72, 0.2, 10.9, 11.3, 11.6], "r²SCAN+rVV10": [-0.73, 0.23, 10.6, 11.1, 11.4], "optB88-vdW": [-0.76, 0.16, 11.4, 11.7, 11.9], "RPBE": [-0.71, 0.22, 10.7, 11.1, 11.4], "log10_prefactor": 13.1}, {"step": "SiH4* → SiH4(g)", "rev-vdW-DF2": [1.12, 1.12, 4.3, 6.3, 7.6], "r²SCAN+rVV10": [1.26, 1.26, 2.8, 5.1, 6.6], "optB88-vdW": [1.0, 1.0, 5.6, 7.3, 8.5], "RPBE": [0.52, 0.52, 10.7, 11.6, 12.2], "log10_prefactor": 16.1}], "H2*": [{"step": "H2* → H2(g)", "values": "as above"}, {"step": "H2* → 2 H*", "note": "Its top is the highest of several saddles.", "rev-vdW-DF2": [-1.01, 0.17, 9.3, 9.6, 9.8], "r²SCAN+rVV10": [-1.17, 0.12, 9.8, 10.1, 10.2], "optB88-vdW": [-0.96, 0.18, 9.2, 9.5, 9.8], "RPBE": [-0.86, 0.25, 8.5, 8.9, 9.2], "bonds_at_the_saddle": "H–H 0.76 Å", "log10_prefactor": 11.1}], "(CH3)3CN*": [{"step": "(CH3)3CN* → CH3C(CH2)(CH3)N* + H*", "values": "as above"}], "N(CH3)2*": [{"step": "N(CH3)2* → CH3NCH2* + H*", "values": "as above"}]}, "the_precursor_alone": {"about": "One dose and purge of the precursor on the clean face at 400 °C, in rev-vdW-DF2's simulation.", "gases_given_off_less_taken_up_per_nm2": {"H2(g)": 30, "HCN(g)": 16, "CH3C(CH2)CH3(g)": 15, "Mo((CH3)3CN)2(N(CH3)2)2(g)": -7.5, "CH3NCH2(g)": 5.6, "C2H2(g)": 0.0096}, "left_on_each_nm2": {"N*": 7.5, "CCC*": 0.71, "CN*": 0.2}, "one_of_its_routes": "1/4 Mo5Si3(s) + Mo((CH3)3CN)2(N(CH3)2)2(g) → 3/4 Mo3Si(s) + 2 CH3C(CH2)CH3(g) + 2 CH3NCH2(g) + 2 H2(g) + 2 N*", "steps": [{"step": "Mo((CH3)3CN)2(N(CH3)2)2(g) → Mo((CH3)3CN)2(N(CH3)2)2*", "values": "as above"}, {"step": "Mo((CH3)3CN)2(N(CH3)2)2* → Mo((CH3)3CN)2(N(CH3)2)* + N(CH3)2*", "values": "as above"}, {"step": "Mo((CH3)3CN)2(N(CH3)2)* → Mo((CH3)3CN)(N(CH3)2)* + (CH3)3CN*", "values": "as above"}, {"step": "Mo((CH3)3CN)(N(CH3)2)* → Mo(N(CH3)2)* + (CH3)3CN*", "values": "as above"}, {"step": "(CH3)3CN* → CH3C(CH2)(CH3)N* + H*", "times": "2", "values": "as above"}, {"step": "CH3C(CH2)(CH3)N* → CH3C(CH2)CH3* + N*", "times": "2", "values": "as above"}, {"step": "CH3C(CH2)CH3* → CH3C(CH2)CH3(g)", "times": "2", "values": "as above"}, {"step": "Mo(N(CH3)2)* → Mo(CH3NCH2)* + H*", "values": "as above"}, {"step": "Mo(CH3NCH2)* → Mo* + CH3NCH2*", "values": "as above"}, {"step": "Mo* → Mo(s)", "values": "as above"}, {"step": "Mo(N(CH3)2)* + N(CH3)2* → Mo(N(CH3)2)2*", "rev-vdW-DF2": [0.45, 0.98, 2.9, 4.7, 6.0], "r²SCAN+rVV10": [0.46, 1.01, 2.6, 4.5, 5.8], "optB88-vdW": [0.49, 0.96, 3.2, 5.0, 6.2], "RPBE": [0.73, 0.85, 4.4, 5.9, 7.0], "bonds_at_the_saddle": "Mo–N 3.44 Å", "log10_prefactor": 13.4}, {"step": "Mo(N(CH3)2)2* → Mo(CH3NCH2)(N(CH3)2)* + H*", "rev-vdW-DF2": [-0.5, 0.58, 7.9, 8.8, 9.4], "r²SCAN+rVV10": [-0.48, 0.65, 7.2, 8.2, 8.9], "optB88-vdW": [-0.49, 0.64, 7.3, 8.3, 9.0], "RPBE": [-0.46, 0.64, 7.3, 8.3, 9.0], "bonds_at_the_saddle": "C–H 1.59 Å", "log10_prefactor": 13.9}, {"step": "Mo(CH3NCH2)(N(CH3)2)* → Mo(N(CH3)2)* + CH3NCH2*", "rev-vdW-DF2": [-0.23, 2.5, 4.4, 5.7], "r²SCAN+rVV10": [-0.32, 1.04, 2.2, 4.1, 5.5], "optB88-vdW": [-0.23, 1.03, 2.3, 4.2, 5.6], "RPBE": [0.97, 2.9, 4.8, 6.0], "bonds_at_the_saddle": "Mo–N 2.66 Å", "log10_prefactor": 13.3}, {"step": "CH3NCH2* → CH3NCH2(g)", "times": "2", "values": "as above"}, {"step": "2 H* → H2*", "times": "2", "values": "as above"}, {"step": "H2* → H2(g)", "times": "2", "values": "as above"}, {"step": "3/4 Mo5Si3(s) → 5/4 Mo3Si(s) + Si*", "times": "3/5", "reaction_energy_eV": {"rev-vdW-DF2": 0.93, "r²SCAN+rVV10": 1.01, "optB88-vdW": 0.9, "RPBE": 0.94}}, {"step": "5/3 Mo(s) + Si* → 1/3 Mo5Si3(s)", "times": "3/5", "reaction_energy_eV": {"rev-vdW-DF2": -1.21, "r²SCAN+rVV10": -1.34, "optB88-vdW": -1.14, "RPBE": -1.21}}]}, "by_thermodynamics": {"about": "Each reactant's most favourable overall reaction by itself or with the film, whatever its rate, among the calculated solids and this network's gases, by rev-vdW-DF2's free energy at 300 °C.", "Mo((CH3)3CN)2(N(CH3)2)2": {"reaction": "19/7 Mo5Si3(s) + Mo((CH3)3CN)2(N(CH3)2)2(g) → 18/7 MoSi2(s) + Si3N4(s) + 12 MoC(s) + 15 H2(g)", "electronic energy, and free energy at 200, 300 and 400 °C with each gas at 1 bar, in eV": {"rev-vdW-DF2": [-3.82, -13.99, -15.39, -16.83], "r²SCAN+rVV10": [-2.81, -12.99, -14.38, -15.83], "optB88-vdW": [-3.96, -14.14, -15.53, -16.98], "RPBE": [1.77, -8.41, -9.8, -11.25]}, "agreement": "The functionals agree on the sign at 300 °C, where they differ by up to 5.73 eV, or 42% of its mean size."}, "SiH4": {"reaction": "1/7 Mo5Si3(s) + SiH4(g) → 5/7 MoSi2(s) + 2 H2(g)", "electronic energy, and free energy at 200, 300 and 400 °C with each gas at 1 bar, in eV": {"rev-vdW-DF2": [-0.77, -1.26, -1.35, -1.44], "r²SCAN+rVV10": [-0.77, -1.25, -1.34, -1.44], "optB88-vdW": [-0.55, -1.04, -1.13, -1.22], "RPBE": [-0.56, -1.04, -1.13, -1.23]}, "agreement": "The functionals agree on the sign at 300 °C, where they differ by up to 0.22 eV, or 18% of its mean size."}, "H2": "none"}, "decomposition_in_the_gas": {"method": "Single points in Gaussian bases in our DFT code, on PBE0-D3(BJ) structures, for the single steps that a search with the learned potential OrbMol-v2 found likeliest. Saddles have transition-state theory's rates, and bonds that break without one a ceiling, from rejoining at every collision. The rates are for 10 Pa of the vapour in 100 Pa of N2, and are forward ones alone, so less is lost where the products rejoin. Surfaces, chains and routes of several steps aren't counted, and can be far faster. Against 5 measured rates of silanes' and aluminium alkyls' eliminations at high pressure, the rates were off by a mean factor of 18.1 in ωB97M-V, 19.8 in PBE0-D3(BJ) and 86.0 in r²SCAN-D4. As free-energy barriers, in ωB97M-V, 8 differences between them of over 0.2 eV (0.68 on average) were 29% off, and 100% had the right sign. So ωB97M-V missed our pass mark (tenfold, with differences under 50% off and 85% right in sign). No transition metal's rate was checked, nor the slowing at low pressure. These rates aren't in the simulation.", "Mo((CH3)3CN)2(N(CH3)2)2": {"fastest_at_400_°C": "Mo((CH3)3CN)2(N(CH3)2)2 → Mo(CH3C(CH3)N)((CH3)3CN)(N(CH3)2)2 + CH3", "log10 of a ceiling on the calculated channels' forward rate per second at 200, 300 and 400 °C": {"ωB97M-V": [-6.4, -2.9, 0.1], "PBE0-D3(BJ)": [-5.2, -2.0, 0.5], "r²SCAN-D4": [-5.2, -1.6, 1.5], "ωB97M(2)": [-6.3, -3.0, -0.6]}}, "SiH4": {"fastest_at_400_°C": "SiH4 → SiH2 + H2", "doubts": ["This molecule is one of the check's. At 837 °C and high pressure, ωB97M-V's rate for single molecules is 7.4 times too slow."], "log10 of the calculated channels' forward rate per second at 200, 300 and 400 °C": {"ωB97M-V": [-13.9, -9.4, -6.3], "PBE0-D3(BJ)": [-14.8, -10.2, -6.9], "r²SCAN-D4": [-15.2, -10.5, -7.2], "ωB97M(2)": [-14.9, -10.2, -7.0], "CCSD(T)": [-14.4, -9.8, -6.7]}}, "H2": {"fastest_at_400_°C": "H2 → 2 H", "log10 of a ceiling on the calculated channels' forward rate per second at 200, 300 and 400 °C": {"ωB97M-V": [-39.8, -31.6, -25.8], "PBE0-D3(BJ)": [-38.0, -30.1, -24.5], "r²SCAN-D4": [-39.4, -31.3, -25.6], "ωB97M(2)": [-39.8, -31.6, -25.8], "CCSD(T)": [-40.2, -31.9, -26.1]}}}}, "simulated_growth": {"about": "Simulated every 25 °C. Growth is the metal's atoms a nm² in the last cycle, and counts from 0.15. It's unlimited, as in chemical vapour deposition, if it's over 30 or if a dose of the precursor by itself still deposits over a quarter as much after 200 to 1,900 s of it, on the shared steps, which lack any traps or routes that this cycle's add. That deposit may then still be changing, by tenfold or more. What one reactant deposits otherwise is named at about that share, and etching is a net loss of the metal. Such rates assume an endless supply of gas. Self-limited growth needn't be saturated, since the cycle may clear the residues that stop a reactant by itself. A window is where growth is self-limited, the metal's share of the deposit is within 9 at.% of the film's, the precursor doesn't go on depositing with its residues, and no foreign solid is named. One is named only if it's favoured at the end of every dose (in unlimited growth, of the precursor's), among the elements and the incomplete set of compounds, nearly all binary, that were calculated. The face also has to hold over one atom a nm² of each of its foreign elements, even if only in whole ligands, so a solid may be favoured within a window too. Of several, the one that gains most for each of its atoms is named, though another may be more stable. All four functionals put every checked deposition from a halide, a carbonyl or RuO4 too far uphill, by about half of its enthalpy's mean size, so a lack of growth, or etching, may be false even where they agree.", "doubt": "Any metal from the precursor by itself grows at this compound face's rates, though it would soon cover the face, so such growth may be false. The precursor's carbon has no sink in the model's main runs, so any that stays shuts the face, and limits the growth by assumption. A lack of deposition by the precursor alone, or a window's upper end, is therefore no sign that it's stable. In the other limit, if its carbon can also become graphite with no barrier, which may be too easy, the precursor alone first goes on depositing at 475 °C in rev-vdW-DF2. Only bare C atoms and chains become graphite, so any other fragments can jam the face, and delay that by over 100 K. Near or below the simulated amounts of N*, DFT's layers rebuild the face or react, so their saturation is unsure, and a real face may go on reacting.", "rev-vdW-DF2": {"outcomes": {"50 to 425 °C": "no growth of Mo5Si3, with solid Si3N4 favoured", "450 to 550 °C": "self-limited growth, off the film's composition, with solid Si3N4 favoured", "575 to 650 °C": "unlimited growth, off the film's composition, with solid C favoured"}, "°C": [100, 150, 200, 250, 300, 350, 400], "Mo in a cycle": [0, 0, 0.015, 0, 0, 0, 0.015], "Si in a cycle": [0, 0, 0.029, 0, 0, 0, 0.029], "Mo from the precursor alone, with no sink for its carbon": [0, 0, 0, 0.012, 0.012, 0, 0], "Mo from the precursor alone, if its residues can form solids, and its carbon graphite, with no barrier": [0, 0, 0, 0.018, 0.01, 0, 0], "still_changing_in_the_last_cycle": "225 to 275 °C", "earlier_cycles_that_did_grow_where_the_last_doesn't,_if_ten_or_more": {"225 °C": 16, "250 °C": 23, "275 °C": 25, "300 °C": 21, "325 °C": 17, "350 °C": 12}, "C left in broken ligands by its first dose": [1.6, 0.53, 1.6, 2.5, 1.6, 1.6, 2.3], "at_400_°C_where_the_cycles_give_no_growth": {"left_on_each_nm2": {"Si*": 18, "N*": 15}, "most_limiting_step": "2 N* → N2*, in the dose and purge of H2. Its barrier on the bare face is 2.74 eV. Made ten times faster both ways, it raises the growth a few cycles later from 0.015 to 0.11, the most of 32 tried that pile up no residue. Over the last 20 of 200 more cycles the mean growth is 0.11 with that haste, and 0.015 without."}}, "r²SCAN+rVV10": {"outcomes": {"50 to 500 °C": "no growth of Mo5Si3, with solid Si3N4 favoured", "525 to 625 °C": "self-limited growth, off the film's composition, with solid Si3N4 favoured", "650 °C": "unlimited growth, off the film's composition, with solid Si3N4 favoured"}, "°C": [100, 150, 200, 250, 300, 350, 400], "Mo in a cycle": [0, 0, 0, 0.032, 0, 0, 0], "Si in a cycle": [0, 0, 0, 0.064, 0, 0, 0], "Mo from the precursor alone, with no sink for its carbon": [0, 0, 0, 0, 0.014, 0, 0], "Mo from the precursor alone, if its residues can form solids, and its carbon graphite, with no barrier": [0, 0, 0, 0, 0.021, 0.018, 0], "still_changing_in_the_last_cycle": "250 to 275 °C", "earlier_cycles_that_did_grow_where_the_last_doesn't,_if_ten_or_more": {"275 °C": 21, "300 °C": 20, "325 °C": 16, "350 °C": 14, "375 °C": 11}, "C left in broken ligands by its first dose": [1.5, 0.083, 0.22, 1.0, 1.1, 1.7, 1.5], "at_400_°C_where_the_cycles_give_no_growth": {"left_on_each_nm2": {"Si*": 18, "N*": 15}, "most_limiting_step": "2 N* → N2*, in the dose and purge of H2. Its barrier on the bare face is 2.97 eV. Made ten times faster both ways, it raises the growth a few cycles later from 0.00054 to 0.0039, the most of 23 tried that pile up no residue. Over the last 20 of 200 more cycles the mean growth is 0.004 with that haste, and 0.00054 without."}}, "optB88-vdW": {"outcomes": {"50 °C": "no growth of Mo5Si3, with solid Si3N4 favoured", "75 to 100 °C": "no growth of Mo5Si3, with solid SiC favoured", "125 to 475 °C": "no growth of Mo5Si3, with solid Si3N4 favoured", "500 °C": "self-limited growth, off the film's composition, with solid Si3N4 favoured", "525 to 550 °C": "self-limited growth, off the film's composition, with solid Si3N4 favoured; the precursor by itself deposits more if its residues can form MoN", "575 °C": "self-limited growth, off the film's composition, with solid Si3N4 favoured", "600 to 650 °C": "unlimited growth, off the film's composition, with solid Si3N4 favoured"}, "°C": [100, 150, 200, 250, 300, 350, 400], "Mo in a cycle": [0, 0, 0.026, 0.014, 0, 0, 0], "Si in a cycle": [0, 0, 0.052, 0.028, 0, 0, 0], "Mo from the precursor alone, with no sink for its carbon": [0, 0, 0, 0.026, 0.028, 0, 0], "Mo from the precursor alone, if its residues can form solids, and its carbon graphite, with no barrier": [0, 0, 0, 0.02, 0.023, 0, 0], "still_changing_in_the_last_cycle": "200 to 275 °C", "earlier_cycles_that_did_grow_where_the_last_doesn't,_if_ten_or_more": {"225 °C": 12, "275 °C": 16, "300 °C": 15, "325 °C": 14, "350 °C": 12}, "C left in broken ligands by its first dose": [1.4, 0.45, 0.97, 1.6, 1.2, 0.98, 0.98], "at_400_°C_where_the_cycles_give_no_growth": {"left_on_each_nm2": {"Si*": 18, "N*": 15}, "most_limiting_step": "2 N* → N2*, in the dose and purge of H2. Its barrier on the bare face is 2.83 eV. Made ten times faster both ways, it raises the growth a few cycles later from 0.0018 to 0.013, the most of 22 tried that pile up no residue. Over the last 20 of 200 more cycles the mean growth is 0.014 with that haste, and 0.0018 without."}}, "RPBE": {"outcomes": {"50 to 650 °C": "no growth of Mo5Si3"}, "°C": [100, 150, 200, 250, 300, 350, 400], "Mo in a cycle": [0, 0, 0, 0, 0, 0, 0], "Si in a cycle": [0, 0, 0, 0, 0, 0, 0], "Mo from the precursor alone, with no sink for its carbon": [0, 0, 0, 0, 0, 0, 0], "Mo from the precursor alone, if its residues can form solids, and its carbon graphite, with no barrier": [0, 0, 0, 0, 0, 0, 0], "C left in broken ligands by its first dose": [0, 0, 0, 0, 0, 0, 0], "at_400_°C_where_the_cycles_give_no_growth": {"left_on_each_nm2": {"Si*": 18}}}, "rev-vdW-DF2, if every adsorbate crowds every other": {"50 to 375 °C": "no growth of Mo5Si3, with solid Si3N4 favoured", "400 to 450 °C": "no growth of Mo5Si3", "475 to 575 °C": "no growth of Mo5Si3; the precursor by itself deposits more if its residues can form MoN", "600 to 650 °C": "no growth of Mo5Si3"}}, "one_simulated_cycle": {"about": "Cycle 8 of rev-vdW-DF2's simulation at 450 °C, on each nm². Only the largest amounts are given.", "doses": [{"dose": "Mo((CH3)3CN)2(N(CH3)2)2", "gases_given_off_less_taken_up": {"H2(g)": 0.59, "CH3C(CH2)CH3(g)": 0.42, "CH3NCH2(g)": 0.31, "HCN(g)": 0.21, "Mo((CH3)3CN)2(N(CH3)2)2(g)": -0.21, "N2(g)": 0.027}, "left_after_its_purge": {"Si*": 18, "N*": 15}, "change_in_solids": {"MoSi2(s)": 0.21}}, {"dose": "SiH4", "gases_given_off_less_taken_up": {"H2(g)": 0.84, "SiH4(g)": -0.42, "N2(g)": 0.055, "HCN(g)": 0.0053}, "left_after_its_purge": {"Si*": 18, "N*": 15}, "change_in_solids": {}}, {"dose": "H2", "gases_given_off_less_taken_up": {"N2(g)": 0.071, "H2(g)": -0.01, "NH3(g)": 0.006}, "left_after_its_purge": {"Si*": 18, "N*": 15}, "change_in_solids": {}}]}, "simulated_window_up_to_400_°C": {"rev-vdW-DF2": "none", "r²SCAN+rVV10": "none", "optB88-vdW": "none", "RPBE": "none", "agreement": "No functional has one.", "rev-vdW-DF2, if every adsorbate crowds every other": "none"}}